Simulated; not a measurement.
{"formula": "C32H20N4", "space_group": "P-1", "property": "electric field gradients and quadrupole couplings", "method": {"name": "r²SCAN+rVV10", "program": "dft", "known_error": "In our tests on 74 crystals, 83 quadrupole couplings of various elements lay typically 10% from the measured ones, and within 25% four times in five, though small ones can be far off."}, "notes": ["The gradients are for atoms at rest. Vzz is the tensor's principal value of largest size. A coupling is the size of eQVzz/h, for the isotope's tabulated quadrupole moment Q (Stone, IAEA, INDC(NDS)-0833, 2021). A site's number counts its element's sites in the structure's order.", "Our tests had no ²H, and no ¹⁴N in a molecule. Where water or a CH₃, NH₃ or NH₄ group turns, a measured coupling is an average, and can be far smaller."], "caution": "Some of these results are doubtful; see the notes after them.", "values": {"sites": {"C1": {"Vzz_1e21_V_per_m2": -2.93, "asymmetry": 0.29}, "C2": {"Vzz_1e21_V_per_m2": -2.03, "asymmetry": 0.6}, "C3": {"Vzz_1e21_V_per_m2": 3.1, "asymmetry": 0.07}, "C4": {"Vzz_1e21_V_per_m2": 2.97, "asymmetry": 0.1}, "C5": {"Vzz_1e21_V_per_m2": 2.52, "asymmetry": 0.3}, "C6": {"Vzz_1e21_V_per_m2": -2.05, "asymmetry": 0.95}, "C7": {"Vzz_1e21_V_per_m2": 0.77, "asymmetry": 0.86}, "C8": {"Vzz_1e21_V_per_m2": 2.7, "asymmetry": 0.16}, "C9": {"Vzz_1e21_V_per_m2": 2.67, "asymmetry": 0.2}, "C10": {"Vzz_1e21_V_per_m2": -3.74, "asymmetry": 0.08}, "C11": {"Vzz_1e21_V_per_m2": 3.13, "asymmetry": 0.06}, "C12": {"Vzz_1e21_V_per_m2": 3.14, "asymmetry": 0.29}, "C13": {"Vzz_1e21_V_per_m2": 2.76, "asymmetry": 0.4}, "C14": {"Vzz_1e21_V_per_m2": 3.03, "asymmetry": 0.24}, "C15": {"Vzz_1e21_V_per_m2": -1.91, "asymmetry": 0.05}, "C16": {"Vzz_1e21_V_per_m2": 2.68, "asymmetry": 0.18}, "H1": {"Vzz_1e21_V_per_m2": 2.89, "asymmetry": 0.07, "isotope": "2H", "quadrupole_coupling_size_MHz": 0.199, "highest_NQR_line_MHz": 0.153}, "H2": {"Vzz_1e21_V_per_m2": 2.74, "asymmetry": 0.07, "isotope": "2H", "quadrupole_coupling_size_MHz": 0.189, "highest_NQR_line_MHz": 0.145}, "H3": {"Vzz_1e21_V_per_m2": 2.9, "asymmetry": 0.05, "isotope": "2H", "quadrupole_coupling_size_MHz": 0.201, "highest_NQR_line_MHz": 0.153}, "H4": {"Vzz_1e21_V_per_m2": 2.93, "asymmetry": 0.05, "isotope": "2H", "quadrupole_coupling_size_MHz": 0.203, "highest_NQR_line_MHz": 0.155}, "H5": {"Vzz_1e21_V_per_m2": 2.85, "asymmetry": 0.07, "isotope": "2H", "quadrupole_coupling_size_MHz": 0.197, "highest_NQR_line_MHz": 0.151}, "H6": {"Vzz_1e21_V_per_m2": 2.91, "asymmetry": 0.06, "isotope": "2H", "quadrupole_coupling_size_MHz": 0.201, "highest_NQR_line_MHz": 0.154}, "H7": {"Vzz_1e21_V_per_m2": 3.04, "asymmetry": 0.08, "isotope": "2H", "quadrupole_coupling_size_MHz": 0.21, "highest_NQR_line_MHz": 0.162}, "H8": {"Vzz_1e21_V_per_m2": 2.86, "asymmetry": 0.06, "isotope": "2H", "quadrupole_coupling_size_MHz": 0.198, "highest_NQR_line_MHz": 0.151}, "H9": {"Vzz_1e21_V_per_m2": 2.88, "asymmetry": 0.07, "isotope": "2H", "quadrupole_coupling_size_MHz": 0.199, "highest_NQR_line_MHz": 0.153}, "H10": {"Vzz_1e21_V_per_m2": 2.83, "asymmetry": 0.05, "isotope": "2H", "quadrupole_coupling_size_MHz": 0.195, "highest_NQR_line_MHz": 0.149}, "N1": {"Vzz_1e21_V_per_m2": -8.05, "asymmetry": 0.02, "Vzz_axis": "at 90° to its shortest bond (to C)", "isotope": "14N", "quadrupole_coupling_size_MHz": 3.98, "highest_NQR_line_MHz": 3.01}, "N2": {"Vzz_1e21_V_per_m2": -7.84, "asymmetry": 0.19, "Vzz_axis": "towards a neighbouring C", "isotope": "14N", "quadrupole_coupling_size_MHz": 3.87, "highest_NQR_line_MHz": 3.09}}}, "structure": {"cell": {"a": 5.939, "b": 9.423, "c": 10.474, "alpha": 96.14, "beta": 99.18, "gamma": 101.2}, "sites": [["C", "2i", 0.0259, 0.3039, 0.1325], ["C", "2i", 0.0582, 0.0733, 0.0085], ["C", "2i", 0.0787, 0.4626, 0.8419], ["C", "2i", 0.1521, 0.603, 0.213], ["C", "2i", 0.1424, 0.6119, 0.8833], ["C", "2i", 0.2128, 0.9489, 0.8642], ["C", "2i", 0.2279, 0.0888, 0.9292], ["C", "2i", 0.2411, 0.8, 0.6566], ["C", "2i", 0.2578, 0.3688, 0.1853], ["C", "2i", 0.2848, 0.1768, 0.536], ["C", "2i", 0.3207, 0.5189, 0.2253], ["C", "2i", 0.3106, 0.0334, 0.3315], ["C", "2i", 0.3387, 0.9114, 0.7624], ["C", "2i", 0.3645, 0.7709, 0.5593], ["C", "2i", 0.4098, 0.1467, 0.4352], ["C", "2i", 0.4357, 0.006, 0.2347], ["H", "2i", 0.0651, 0.7374, 0.6486], ["H", "2i", 0.1369, 0.9686, 0.3278], ["H", "2i", 0.1989, 0.7194, 0.2469], ["H", "2i", 0.2085, 0.3963, 0.8523], ["H", "2i", 0.2853, 0.6859, 0.4778], ["H", "2i", 0.3212, 0.6642, 0.9271], ["H", "2i", 0.3407, 0.1864, 0.9121], ["H", "2i", 0.3852, 0.3009, 0.1988], ["H", "2i", 0.3574, 0.9207, 0.1532], ["H", "2i", 0.5003, 0.5695, 0.2691], ["N", "2i", 0.0376, 0.8498, 0.9034], ["N", "2i", 0.1849, 0.2036, 0.6188]], "relaxed_in": "r²SCAN+rVV10", "starting_structure": "a measured one from the Crystallography Open Database"}, "ground_state": {"method": "r²SCAN+rVV10", "program": "dft", "energy_above_hull_meV_per_atom": 232, "magnetic_order": "none"}, "notes_on_the_results": {"notes": ["By Löwdin's projections, N1's p orbital along the axis of Vzz holds 1.55 electrons, and the two across it 1.18 each on average; N2's p orbital along the axis of Vzz holds 1.49 electrons, and the two across it 1.12 each on average. These counts move charge from anions to cations, so they compare only between sites with like neighbours, and to about 0.03 electron. In our tests such counts followed large changes of a gradient, but not always those of about 10%.", "Where the asymmetry is near 1, Vzz's sign and axis say little.", "The remaining notes are on the crystal's structure and ground state.", "In our tests on crystals of molecules, so narrow a gap in r²SCAN+rVV10 was typically 25 to 40% narrower than HSE06's, which may itself be too narrow."]}, "run_times": {"this_property": ["r²SCAN+rVV10 single point with electric field gradients (56 atoms, 72 k-points): 27 s on 16 vCPUs (Intel Xeon).", "r²SCAN+rVV10 single point (56 atoms, 72 k-points): 30 s on 16 vCPUs (AMD EPYC).", "Together these used 15 vCPU-minutes."]}}